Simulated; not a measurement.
{"formula": "Y4CoRh3", "space_group": "P4/mmm", "property": "plasma frequency and Fermi velocity", "method": {"name": "r²SCAN", "program": "The DFT code and BoltzTraP2 26.3.1", "known_error": "In our tests on 28 metals, its plasma frequencies missed the measured ones by 13% in the median and were mostly too high, most of all in the magnets Fe and FeSn, at 1.7 and 2.6 times the measured."}, "notes": ["BoltzTraP2 interpolated the bands from 2100 irreducible k-points. The sums over the Fermi surface are at 300 K, without spin–orbit coupling. The plasma frequency is Drude's, unscreened. All electrons are taken to have one mean free path λ, which isn't calculated. Correlations that make electrons heavier are left out.", "These are the figures of the magnetic order that is given, and can change much with that order.", "The remaining notes are on the crystal's structure and ground state.", "r²SCAN puts the magnetic metals Cr, Fe and Co too low in energy beside many of their compounds, so one that has been made can seem unstable, most of all where that element is among its competing phases.", "r²SCAN can give a metal moments that are too large, or that the real one lacks, and can choose the wrong order."], "structure": {"cell": {"a": 3.409, "c": 13.671}, "sites": [["Y", "2g", 0, 0, 0.1236], ["Y", "2g", 0, 0, 0.3742], ["Co", "1c", 0.5, 0.5, 0], ["Rh", "1d", 0.5, 0.5, 0.5], ["Rh", "2h", 0.5, 0.5, 0.25]], "relaxed_in": "r²SCAN", "starting_structure": "a calculated one from the Alexandria database"}, "values": {"plasma_frequency_eV": 3.36, "rms_fermi_velocity_1e5_m_per_s": 5.03, "resistivity_times_mean_free_path_1e-16_ohm_m2": 24.6, "lowest_plasma_frequency_eV": 3.08, "highest_plasma_frequency_eV": 3.85, "resistivity_times_mean_free_path_along_best_axis_1e-16_ohm_m2": 22.2, "resistivity_times_mean_free_path_along_worst_axis_1e-16_ohm_m2": 26.1, "spin_polarisation_of_current_percent": 31}, "ground_state": {"method": "r²SCAN", "program": "dft", "energy_above_hull_meV_per_atom": 22, "magnetic_order": "ferromagnetic"}, "notes_on_the_results": {"notes": ["The plasma frequency is 3.08 eV in the ab plane and 3.85 along c, with a root mean square of 3.36.", "The resistivity times λ is 26.1 × 10⁻¹⁶ Ω m² in the ab plane and 22.2 along c, with a harmonic mean of 24.6.", "The mean plasma frequency is 2.72 eV for the majority spin and 1.97 eV for the minority spin, which add in squares. In these sums the two spins have 0.21 and 0.12 states per eV and atom, with root-mean-square velocities of 5.12 and 4.87 × 10⁵ m/s. With one relaxation time, the current's spin polarisation is 31%, in favour of the majority spin."]}, "run_times": {"this_property": ["r²SCAN single point with band energies, 13 runs (8 atoms, 800 k-points, spin-polarised): from 16 s (bands at 63 k-points) to 36 s (bands at 320 k-points) on 16 vCPUs (AMD EPYC), summing to 5.9 min.", "BoltzTraP2, band interpolation and Boltzmann transport, 5 runs (8 atoms): from 12 s (15 bands, 63 irreducible k-points) to 42 s (17 bands, 2,100 irreducible k-points) on 4 vCPUs (Intel Xeon), summing to 1.7 min.", "Together these used 1.7 vCPU-hours."]}}